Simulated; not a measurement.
{"formula": "Ba2Ca3Au4", "space_group": "P2_1/c", "property": "Mössbauer parameters", "of": {"nucleus": "197Au"}, "method": {"name": "r²SCAN", "program": "dft", "known_error": "Those of linear gold(I) were 11 to 38% too small, and those of square-planar gold(III) up to 1.9 mm/s off, most of all where the measured one is near zero."}, "notes": ["Spin–orbit coupling is left out, which can move the gradients at and beside Au. In our tests it moved some heavy elements' by next to nothing, and Bi's in Bi₂Se₃ by over half.", "The line was fitted to shifts from −1.47 to +2.45 mm/s, so one outside that range may be further off."], "values": {"sites": {"Au1": {"isomer_shift_mm_per_s": null, "quadrupole_splitting_mm_per_s": 1.45, "Vzz_1e21_V_per_m2": 12.9, "asymmetry": 0.61, "Vzz_axis": "at 83° to its shortest bond (to Au)"}, "Au2": {"isomer_shift_mm_per_s": null, "quadrupole_splitting_mm_per_s": -1.49, "Vzz_1e21_V_per_m2": -12.9, "asymmetry": 0.75, "Vzz_axis": "at 16° to its shortest bond (to Au)"}}}, "structure": {"cell": {"a": 8.294, "b": 8.313, "c": 8.19, "beta": 109.68}, "sites": [["Ba", "4e", 0.3083, 0.1733, 0.4346], ["Ca", "2a", 0, 0, 0], ["Ca", "4e", 0.2482, 0.6681, 0.2515], ["Au", "4e", 0.0012, 0.6269, 0.872], ["Au", "4e", 0.4123, 0.5416, 0.6299]], "relaxed_in": "r²SCAN", "starting_structure": "a calculated one from the Alexandria database"}, "ground_state": {"method": "r²SCAN", "program": "dft", "energy_above_hull_meV_per_atom": 0, "magnetic_order": "none"}, "notes_on_the_results": {"notes": ["The parameters are for atoms at rest. Velocities are for the γ ray of 77.3 keV. The splitting has the sign of eQVzz, for the ground level's tabulated quadrupole moment Q of +547 mb (Stone, IAEA, INDC(NDS)-0833, 2021). A site's number counts its element's sites in the structure's order.", "At Au1 the isomer shift comes out as +7.00 mm/s.", "At Au2 the isomer shift comes out as +6.95 mm/s.", "By Löwdin's projections in the DFT code, Au1's d orbitals hold 9.71 electrons, and dxy + dx²−y² − (dxz + dyz)/2 − dz² is 0.00, with z along the axis of Vzz; Au2's d orbitals hold 9.71 electrons, and dxy + dx²−y² − (dxz + dyz)/2 − dz² is 0.00, with z along the axis of Vzz. These counts move charge from anions to cations, so they compare only between sites with like neighbours, and to about 0.03 electron. A positive imbalance makes Vzz more positive, but uneven p orbitals, which aren't counted, often outweigh it.", "The isomer shift is against a source in Pt, from the density at the nucleus by a straight line that is fitted to the measured shifts of 12 sites. It misses those by nearly a fifth of their range, so the shift isn't given as a value."]}, "run_times": {"this_property": ["r²SCAN single point with electric field gradients (18 atoms, 352 k-points): 2.1 min on 16 vCPUs (Intel Xeon).", "r²SCAN single point with electric field gradients on a coarser k-mesh as a check (18 atoms, 180 k-points): 2.2 min on 4 vCPUs (Intel Xeon).", "r²SCAN single point (18 atoms, 180 k-points): 38 s on 16 vCPUs (AMD EPYC).", "Together these used 52 vCPU-minutes."]}}